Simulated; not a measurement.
{"formula": "Rb3Ca2HgF9", "space_group": "P-3m1", "property": "band gap", "method": {"name": "HSE06, without phonons or spin–orbit coupling, but for the values that name the coupling", "program": "dft"}, "notes": ["The change that spin–orbit coupling makes to the gap is from HSE06 made self-consistent with it."], "values": {"band_gap_eV": 5.7, "gap_type": "indirect", "valence_top_at": "A", "conduction_bottom_at": "Γ", "least_direct_gap_eV": 5.76, "least_direct_gap_at": "Γ", "band_gap_with_spin_orbit_eV": 5.59, "least_direct_gap_with_spin_orbit_eV": 5.64}, "structure": {"cell": {"a": 6.332, "c": 7.764}, "sites": [["Rb", "1a", 0, 0, 0], ["Rb", "2d", "1/3", "2/3", 0.3415], ["Ca", "2d", "1/3", "2/3", 0.8389], ["Hg", "1b", 0, 0, 0.5], ["F", "3e", 0.5, 0, 0], ["F", "6i", 0.1698, 0.8302, 0.6701]], "relaxed_in": "r²SCAN", "starting_structure": "a calculated one from the Alexandria database"}, "ground_state": {"method": "r²SCAN", "program": "dft", "energy_above_hull_meV_per_atom": 6, "band_gap_eV": 4.34, "band_gap_with_spin_orbit_eV": 4.22, "magnetic_order": "none"}, "notes_on_the_results": {"on_the_method": {"known_error": "In our tests on ten ionic halides to which it gave 4 to 6 eV, HSE06 was 1.1 to 2.6 eV narrower than the measured band gap."}}, "run_times": {"this_property": ["HSE06 single point with band energies (15 atoms, 18 k-points, bands at 2 k-points): 17 s on 16 vCPUs (Intel Xeon).", "HSE06 single point (15 atoms, 18 k-points): 9 s on 16 vCPUs (Intel Xeon).", "HSE06+SOC single point (15 atoms, 18 k-points): 73 s on 16 vCPUs (Intel Xeon).", "Together these used 26 vCPU-minutes."]}}